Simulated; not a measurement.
{"formula": "Cd4Te3Se", "space_group": "P-43m", "property": "point defect", "of": {"defect": "V on Cd's site"}, "method": {"name": "HSE06 supercell at one k-point, with the atoms held where r²SCAN+rVV10 left them after a search in PBEsol, and corrected for its size", "program": "VASP 6.6.1, with our DFT code for the band gap and the permittivities, and pydefect 0.10.1 for the correction", "known_error": "Twelve levels of V to Ni in five semiconductors, none an oxide or halide, lay 0.2 eV too near the valence band on average and up to 0.75."}, "notes": ["Charges from +3 to −3 were calculated, in a supercell of 48 atoms whose images lie 11.1 Å apart. There, at one mean-value k-point, away from Γ, VASP relaxed 37 defect structures with PBEsol, and then, with r²SCAN+rVV10, the best at each charge that the defect held. A relaxation stops, often at its first step in the second functional, once it is predicted to gain under 4 meV more in the first or 8 meV in the second, and that gain is counted. One that runs out of steps may have up to 50 meV left. The size correction (after Kumagai and Oba) uses a static permittivity of 10.5.", "Where V has a partly filled d or f shell, its levels are less sure, since its structures and spins are r²SCAN's, and a hybrid too can misplace such a shell.", "The remaining notes are on the crystal's structure and ground state.", "Without spin–orbit coupling, a narrow gap in r²SCAN+rVV10 of a compound of Sb, Te, Hg or Tl can be too wide as well as too narrow.", "With spin–orbit coupling a gap in r²SCAN+rVV10 is usually too narrow, so it needn't be nearer the real one than the gap without."], "caution": "Some of these results are doubtful; see the notes after them.", "values": {"host_band_gap_eV": 1.44, "stable_charges": [1, 0], "transition_levels": [{"charges": "+1/0", "above_valence_band_eV": 0.62, "below_conduction_band_eV": 0.82}]}, "structure": {"cell": {"a": 6.414}, "sites": [["Cd", "4e", 0.2409, 0.2409, 0.2409], ["Te", "3c", 0, 0.5, 0.5], ["Se", "1a", 0, 0, 0]], "relaxed_in": "r²SCAN+rVV10", "starting_structure": "an ordered model of a disordered alloy, made by putting other elements into a structure from the Materials Project or the Crystallography Open Database and relaxing it with the learned potential PET-OMat"}, "ground_state": {"method": "r²SCAN+rVV10", "program": "our DFT code", "energy_above_hull_meV_per_atom": 11, "magnetic_order": "none"}, "notes_on_the_results": {"notes": ["VASP then ran HSE06 on three of the defect's structures and on the perfect cell, with the atoms held. Those are the states that were stable in r²SCAN or might become so, and the hybrid hasn't tested any other charge. The valence-band top is the perfect cell's highest level, moved by r²SCAN's step from its k-point to the true top, and the gap of 1.4 eV is HSE06's by our DFT code. These values leave out spin–orbit coupling, which narrows the ground state's gap by 0.23 eV.", "As the Fermi level rises through the gap, the defect's charge goes from +1 to 0. (+1/0) lies 0.62 eV above the valence-band top and 0.82 eV below the conduction-band bottom. No negative state was found to be stable in the gap.", "Counting from the valence-band top, the study from r²SCAN+rVV10's energies, in the same gap, has (+1/0) at 0.80 eV.", "At a charge of +1, with two unpaired electrons and 90% of the atoms' spin on one V, it has 1 Se at 2.44 Å and 3 Te at 2.65 Å, where Cd had 1 Se at 2.68 Å and 3 Te at 2.81 Å. At a charge of 0, with three unpaired electrons and 94% of the atoms' spin on one V, it has 1 Se at 2.53 Å and 3 Te at 2.75 Å, where Cd had 1 Se at 2.68 Å and 3 Te at 2.81 Å.", "Places off the site weren't searched at a charge of +3, and so small an ion may lie lower at one. Only the nearest neighbours are listed, so longer bonds may be left out.", "Another form of this crystal is 3 meV per atom lower, so this one may be unstable to a distortion that this supercell can't hold."]}, "run_times": {"this_property": ["Our DFT code, r²SCAN single point, 2 runs (8 atoms): 7 s (32 k-points) and 11 s (128 k-points) on 4 vCPUs (AMD EPYC).", "Our DFT code, r²SCAN single point with band energies, 3 runs (8 atoms): from 4 s (32 k-points, bands at 2 k-points) to 10 s (5×5×5 k-mesh, bands at 4 k-points) on 4 vCPUs (AMD EPYC), summing to 21 s.", "Our DFT code, HSE06 single point (8 atoms, 54 k-points): 25 s on 16 vCPUs (AMD EPYC).", "Our DFT code, r²SCAN DFPT Γ-point phonons, permittivity and Born charges with their ground state (8 atoms, 5×5×5 k-mesh, 7×7×7 k-mesh for the density and further k-points of its own for the field's response): 68 s on 16 vCPUs (AMD EPYC).", "pydefect, finite-size charge corrections, 41 runs: 2 to 5 s each on 4 vCPUs, summing to 91 s.", "Its runs, timed or not, include those on the perfect crystal, and the semilocal search for the defect's structures."]}}